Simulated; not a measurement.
{"material": "amorphous Si₆₅Al₁₃Y₁₃B₉ oxide", "family": "silicate glasses and oxynitrides", "design": {"base": "Si", "second": "B", "second_percent": 9, "third": "Al", "third_percent": 13, "fourth": "Y", "fourth_percent": 13, "nitrogen": 0}, "nominal_atomic_percent": {"Al": 4.6, "B": 3.19, "O": 64.6, "Si": 23.01, "Y": 4.6}, "method": "One cell of this glass, which learned potentials quenched from the melt and DFT then relaxed. One cell's values scatter about the glass's. Springs kept the hot anions from pairing. So fast a quench leaves more disorder than a real glass has, and the composition may really crystallise or unmix. VASP then calculated the cells in r²SCAN+rVV10 at one k-point, without spin. A cell counts as relaxed if no force is over 0.15 eV/Å. A learned potential proposes how the ions follow a strain or a field, and directions in which it slides are pinned. That can leave one cell's modulus a fifth too high. The moduli are Voigt's averages, an upper bound. Neighbours are counted within 1.32 times the cation's usual distance to its three nearest anions, and their means are over the cations. The mean bond length averages each kind of bond's median. The formation energy is from the elements' crystals and molecules, whose runs had their own cutoff and k-meshes, with no correction. The electrons' responses are plain r²SCAN's. The spectrum is of independent electrons on a finer mesh, with the empty bands raised by HSE06's shift. Tauc's line is fitted where α is 30,000 to 200,000 per cm, and no gap is given where it ends well below the cells' lowest transitions. The index is at 633 nm, from ε∞ in a finite field, with that spectrum's dispersion.", "check_against_measurements": {"summary": "Against measurements on dense films and bulk glasses of oxides and oxynitrides, this method's mean error, and its root-mean-square error in a change, were: density 1% low and 5% (45 cases); Young's modulus 18% low and 21% (29 cases); index 1% high and 3% (34 cases); dielectric constant κ 3% low and 37% (76 cases); Tauc gap 13% low and 23% (31 cases, and 1 with no value). Over amorphous materials of all sorts, they were 1% high and 2% for 50 bond lengths, and 1% high and 13% for 53 coordination numbers. No formation energy or thermal conductivity was compared.", "properties": {"density": {"bar": "met", "least_change_taken_as_resolved": "12%"}, "Young's modulus": {"bar": "missed, with an error in a change of 21% (23% among films), against a bar of 11% and 64% for predicting no change", "least_change_taken_as_resolved": "26%"}, "refractive index": {"bar": "missed, with an error in a change of 4.1% among films, against a bar of 3.5% and 19% for predicting no change", "least_change_taken_as_resolved": "7%"}, "dielectric constant κ": {"bar": "missed, with an error in a change of 37% (45% among films), against a bar of 15% and 90% for predicting no change", "least_change_taken_as_resolved": "57%"}, "Tauc gap": {"bar": "missed, with an error in a change of 23%, against a bar of 9% and 39% for predicting no change", "least_change_taken_as_resolved": "26%"}, "mean bond length": {"bar": "missed, with an error in a change of 2.7% among films, against a bar of 2% and 22% for predicting no change", "least_change_taken_as_resolved": "4%"}, "mean coordination number": {"bar": "missed, with an error in a change of 13% (15% among films), against a bar of 10% and 69% for predicting no change", "least_change_taken_as_resolved": "17%"}}}, "atoms_in_the_cell": {"Al": 4, "B": 3, "O": 64, "Si": 23, "Y": 5}, "density_g_per_cm3": 2.686, "youngs_modulus_gpa": 64.385, "mean_coordination": 4.229, "mean_bond_length_angstrom": 1.763, "formation_energy_ev_per_atom": -3.089, "bulk_modulus_gpa": 47.78, "shear_modulus_gpa": 25.241, "failures": [], "structure_from_the_learned_potential": {"cubic_cell_side_angstrom": 11.173, "positions_angstrom": {"Al": [[9.566, 4.323, 4.897], [2.112, 5.857, 0.516], [3.657, 5.326, 9.06], [10.736, 10.984, 10.574]], "B": [[2.088, 0.841, 9.961], [1.664, 5.113, 7.061], [5.157, 3.538, 3.497]], "O": [[9.158, 2.018, 7.618], [8.022, 9.485, 2.319], [9.786, 10.522, 0.758], [7.122, 0.708, 1.651], [7.492, 9.192, 8.684], [1.951, 5.211, 2.172], [1.51, 1.405, 6.127], [7.822, 8.054, 6.273], [6.822, 9.92, 11.14], [5.519, 7.96, 9.969], [6.18, 2.926, 0.447], [11.124, 9.57, 9.74], [4.923, 6.082, 8.041], [1.31, 0.605, 11.119], [5.929, 2.53, 3.0], [10.759, 3.174, 5.494], [5.748, 2.033, 9.207], [7.371, 10.648, 6.427], [3.37, 1.23, 10.141], [2.161, 2.587, 1.638], [7.694, 6.249, 8.073], [5.432, 9.918, 2.215], [2.813, 9.077, 2.795], [11.159, 7.582, 4.776], [1.215, 8.16, 7.235], [3.299, 0.155, 1.566], [5.448, 9.129, 7.014], [8.459, 5.527, 1.178], [8.33, 2.997, 1.987], [1.529, 0.688, 8.734], [10.096, 7.276, 7.383], [10.461, 3.768, 9.202], [6.516, 4.187, 7.024], [6.296, 4.626, 9.611], [3.825, 8.87, 0.52], [0.735, 5.718, 6.286], [10.171, 6.153, 10.446], [1.286, 4.935, 10.47], [0.819, 0.552, 2.547], [1.338, 7.38, 0.662], [3.674, 3.651, 9.282], [9.951, 4.694, 3.227], [3.756, 1.542, 7.568], [1.854, 3.302, 4.183], [6.335, 1.823, 5.846], [2.336, 5.836, 8.018], [4.039, 10.658, 4.47], [8.175, 2.846, 9.946], [10.456, 3.944, 0.726], [5.516, 4.119, 4.67], [10.769, 9.462, 2.894], [7.973, 7.606, 10.74], [2.999, 10.415, 6.965], [8.922, 5.683, 5.729], [10.172, 1.25, 9.931], [4.048, 3.944, 2.843], [3.64, 6.237, 10.706], [8.121, 3.288, 4.995], [1.929, 3.803, 6.799], [3.023, 8.124, 5.081], [2.934, 8.29, 9.33], [1.366, 10.187, 4.607], [10.151, 0.306, 4.504], [9.832, 7.783, 1.378]], "Si": [[10.887, 4.618, 10.491], [2.339, 0.65, 7.298], [6.904, 2.291, 1.743], [1.158, 2.939, 5.63], [1.927, 1.0, 1.491], [6.958, 8.687, 10.107], [3.985, 7.888, 10.458], [3.876, 9.832, 1.798], [9.303, 4.27, 1.835], [2.451, 3.755, 2.756], [0.225, 7.292, 6.317], [9.067, 6.759, 0.341], [6.85, 10.309, 1.541], [7.068, 9.218, 7.1], [9.554, 9.364, 1.794], [9.505, 2.411, 9.104], [2.868, 9.576, 4.429], [6.371, 5.331, 8.142], [8.635, 6.768, 6.834], [6.625, 3.108, 10.079], [6.621, 3.386, 5.63], [4.151, 2.172, 9.038], [0.159, 10.802, 3.735]], "Y": [[0.69, 7.767, 9.417], [3.458, 8.103, 7.176], [8.669, 1.191, 5.793], [0.926, 7.529, 2.854], [5.12, 0.053, 6.201]]}}, "structure_relaxed_by_dft": {"cubic_cell_side_angstrom": 11.17, "positions_angstrom": {"Al": [[9.561, 4.314, 4.9], [2.112, 5.86, 0.529], [3.639, 5.334, 9.07], [10.74, 10.982, 10.57]], "B": [[2.092, 0.831, 9.956], [1.667, 5.114, 7.048], [5.155, 3.544, 3.508]], "O": [[9.145, 2.033, 7.617], [8.014, 9.475, 2.322], [9.774, 10.515, 0.744], [7.117, 0.702, 1.662], [7.494, 9.186, 8.676], [1.949, 5.203, 2.175], [1.511, 1.399, 6.128], [7.847, 8.052, 6.275], [6.823, 9.92, 11.131], [5.514, 7.963, 9.963], [6.175, 2.917, 0.456], [11.13, 9.56, 9.752], [4.916, 6.079, 8.058], [1.306, 0.599, 11.113], [5.937, 2.541, 3.011], [10.758, 3.172, 5.496], [5.753, 2.036, 9.204], [7.375, 10.647, 6.419], [3.373, 1.232, 10.139], [2.161, 2.593, 1.614], [7.692, 6.254, 8.086], [5.426, 9.9, 2.208], [2.799, 9.092, 2.786], [11.133, 7.593, 4.772], [1.221, 8.161, 7.224], [3.299, 0.168, 1.562], [5.455, 9.113, 6.992], [8.464, 5.516, 1.172], [8.336, 2.984, 1.981], [1.536, 0.668, 8.729], [10.108, 7.262, 7.401], [10.459, 3.775, 9.196], [6.516, 4.189, 7.043], [6.309, 4.627, 9.631], [3.808, 8.888, 0.505], [0.738, 5.721, 6.269], [10.174, 6.152, 10.441], [1.298, 4.945, 10.466], [0.812, 0.561, 2.537], [1.332, 7.378, 0.683], [3.675, 3.656, 9.272], [9.947, 4.687, 3.232], [3.754, 1.534, 7.571], [1.862, 3.255, 4.17], [6.315, 1.825, 5.867], [2.327, 5.835, 8.015], [4.032, 10.669, 4.458], [8.184, 2.839, 9.962], [10.467, 3.947, 0.726], [5.507, 4.121, 4.69], [10.759, 9.472, 2.887], [7.966, 7.595, 10.732], [3.006, 10.403, 6.946], [8.933, 5.67, 5.749], [10.195, 1.254, 9.916], [4.042, 3.941, 2.854], [3.632, 6.244, 10.71], [8.11, 3.289, 5.006], [1.935, 3.804, 6.778], [3.005, 8.129, 5.068], [2.931, 8.278, 9.312], [1.355, 10.194, 4.599], [10.137, 0.325, 4.49], [9.825, 7.783, 1.374]], "Si": [[10.894, 4.621, 10.485], [2.339, 0.638, 7.293], [6.903, 2.285, 1.754], [1.161, 2.926, 5.619], [1.922, 1.006, 1.483], [6.956, 8.682, 10.102], [3.978, 7.894, 10.451], [3.869, 9.838, 1.791], [9.307, 4.261, 1.836], [2.449, 3.746, 2.748], [0.225, 7.296, 6.307], [9.065, 6.756, 0.339], [6.844, 10.301, 1.538], [7.076, 9.214, 7.09], [9.545, 9.362, 1.79], [9.507, 2.415, 9.104], [2.858, 9.585, 4.424], [6.368, 5.333, 8.162], [8.644, 6.76, 6.85], [6.632, 3.103, 10.089], [6.613, 3.386, 5.651], [4.154, 2.176, 9.036], [0.15, 10.812, 3.724]], "Y": [[0.682, 7.757, 9.399], [3.465, 8.088, 7.159], [8.669, 1.184, 5.801], [0.925, 7.558, 2.855], [5.121, 0.051, 6.192]]}}, "run_times": ["melt and quench on the learned potential PET-MAD-S 1.6 (with VASP's single points, to correct its pressure), 6 runs (96 to 104 atoms): 5,121 to 7,054 s each on 4 vCPUs (AMD EPYC).", "r²SCAN+rVV10 relaxation in VASP, 6 runs (96 to 104 atoms): 228 to 559 s each on 16 vCPUs (AMD EPYC, Intel Xeon).", "r²SCAN response to a field in VASP, 4 runs (96 to 99 atoms): 1,612 to 2,522 s each on 16 vCPUs (AMD EPYC).", "r²SCAN response to a field in VASP (again, by damped steps, as the Born charges had missed their sum rule), 2 runs (99 atoms): 999 to 2,703 s each on 16 vCPUs (AMD EPYC, Intel Xeon).", "r²SCAN+rVV10 force constants in VASP, 4 runs (96 to 99 atoms): 440 to 661 s each on 16 vCPUs (AMD EPYC, Intel Xeon).", "r²SCAN+rVV10 elastic constants in VASP, 6 runs (96 to 104 atoms): 735 to 1,095 s each on 16 vCPUs (AMD EPYC, Intel Xeon).", "HSE06 levels in VASP, 4 runs (96 to 99 atoms): 130 to 256 s each on 16 vCPUs (AMD EPYC, Intel Xeon).", "r²SCAN optical spectrum in VASP, 4 runs (96 to 99 atoms): 366 to 680 s each on 16 vCPUs (AMD EPYC, Intel Xeon)."]}